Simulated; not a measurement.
{"material": "amorphous Ge₄₆Te₄₁Se₁₃", "nominal_atomic_percent": {"Ge": 46.0, "Se": 13.0, "Te": 41.0}, "how_its_cells_were_made": "A learned potential (a NEP) cooled 6 melts of about 100 atoms (starting temperature 1200 K) at 0.7 to 6.3 K/ps, under 0.3 GPa, and another, PET-MAD, annealed them. VASP, in r²SCAN+rVV10 without spin, then relaxed each glass's atoms and volume at 0 K. The melts were cooled under a load, which was chosen to bring six trial glasses near their measured densities. So fast a quench leaves more disorder than a real glass has, and the composition may really crystallise or unmix.", "remarks": ["Some of these results are doubtful; see the notes after them."], "cell": "Number 5 of 5. One cell's values scatter about the glass's.", "atoms_in_the_cell": {"Ge": 46, "Se": 13, "Te": 41}, "structure": {"method": "A learned potential's quench, last relaxed in r²SCAN+rVV10 by our DFT code.", "cubic_cell_side_angstrom": 14.432, "positions_angstrom": {"Ge": [[6.09, 4.2, 0.23], [1.96, 8.96, 4.17], [1.64, 1.84, 9.79], [0.29, 7.01, 4.48], [7.76, 11.94, 4.86], [6.43, 11.72, 11.71], [5.33, 1.25, 11.3], [12.8, 14.43, 9.69], [4.31, 6.58, 9.33], [6.19, 10.32, 1.17], [13.51, 2.58, 12.43], [0.37, 3.57, 5.85], [7.01, 12.72, 0.67], [8.41, 5.45, 7.14], [13.03, 0.66, 1.73], [4.0, 0.77, 7.17], [3.11, 7.06, 0.83], [10.08, 1.18, 4.76], [8.64, 8.27, 12.81], [13.75, 8.27, 0.97], [11.26, 8.47, 12.16], [10.07, 12.45, 5.8], [7.8, 8.68, 2.13], [6.97, 6.97, 3.92], [1.05, 12.93, 2.85], [4.45, 4.44, 3.21], [11.09, 3.91, 8.88], [13.3, 4.7, 1.54], [4.96, 11.44, 7.69], [13.64, 14.14, 5.81], [7.62, 12.68, 8.45], [11.13, 2.3, 12.77], [13.8, 11.01, 10.38], [5.29, 10.27, 9.99], [9.25, 2.21, 1.51], [12.04, 10.35, 3.47], [12.27, 6.16, 12.65], [7.93, 4.06, 11.59], [3.38, 12.53, 2.1], [2.95, 9.55, 10.32], [11.32, 4.4, 5.81], [11.22, 11.4, 8.97], [8.91, 8.77, 7.43], [4.32, 4.09, 9.43], [5.92, 13.73, 4.68], [3.03, 11.41, 14.24]], "Se": [[11.6, 13.55, 4.23], [14.2, 13.03, 0.88], [9.48, 7.82, 0.66], [4.34, 6.99, 3.02], [9.32, 3.21, 6.91], [7.33, 13.75, 10.68], [0.17, 0.64, 11.53], [1.53, 9.02, 1.67], [6.43, 2.93, 9.64], [2.52, 7.24, 10.74], [8.4, 0.51, 3.09], [14.29, 6.33, 14.05], [3.87, 3.78, 0.86]], "Te": [[3.46, 13.21, 5.54], [5.15, 0.09, 2.3], [5.92, 4.99, 6.46], [10.45, 4.62, 13.87], [2.6, 9.88, 7.7], [13.04, 1.97, 7.21], [2.9, 3.24, 7.12], [3.06, 3.33, 11.59], [0.19, 2.57, 0.36], [0.14, 11.03, 4.58], [7.29, 4.57, 2.58], [6.18, 5.96, 12.78], [9.63, 6.62, 5.12], [10.73, 0.34, 14.38], [11.81, 12.43, 11.49], [10.08, 13.89, 7.97], [8.98, 11.06, 2.69], [6.48, 7.94, 9.91], [4.09, 7.2, 6.79], [4.62, 10.62, 3.36], [1.13, 4.93, 3.06], [9.99, 1.94, 10.47], [12.38, 7.53, 3.16], [7.25, 2.06, 13.65], [12.53, 10.04, 13.93], [8.5, 11.05, 13.2], [13.48, 4.69, 10.81], [11.43, 3.09, 3.35], [4.52, 9.18, 13.89], [12.5, 8.72, 9.77], [6.48, 1.14, 6.49], [6.71, 9.81, 6.09], [9.35, 6.0, 9.58], [14.23, 12.53, 8.25], [8.8, 10.41, 9.6], [14.18, 6.02, 6.85], [4.85, 13.14, 13.29], [0.76, 0.92, 3.89], [11.18, 10.07, 6.14], [3.51, 14.22, 9.55], [1.38, 10.76, 12.05]]}}, "density": {"method": "The volume that VASP's r²SCAN+rVV10 gave after the learned potential's quench.", "known_error": "It was about 4% under the measured density in 32 chalcogenide glasses and films.", "g_per_cm3": 5.3}, "thermal_conductivity": {"method": "Calculated by the harmonic theory of Allen and Feldman, in r²SCAN+rVV10 without spin, by our plane-wave PAW DFT code. That relaxed the cell's atoms again at its volume, to 0.003 eV/Å, and found its force constants by perturbation theory, at 300 eV and Γ. They were interpolated to 4×4×4 wavevectors. The long-ranged forces of the Born charges are left out in this cell, where the filled and empty levels at that k-point, which may be a defect's, lie within 0.5 eV, and the levels there are smeared by 0.05 eV. A mode's diffusivity sums its couplings to the others by the heat flux, and we gave that sum's delta function a Gaussian's standard deviation of 0.33 meV, which is four spacings of the lower half of the modes. The modes have Bose–Einstein statistics, and the structure is frozen at every temperature. Anharmonicity, the long free paths of sound waves, any electrons' heat and a film's interfaces are left out.", "known_error": "It usually reads low, and it failed its check on changes. For about 35 chalcogenide glasses and films at room temperature, it gave a median of about 0.75 of the measured value, and 0.6 to 1.15 for eight in ten. Most bulk selenides read about 0.7, as did Ge₂Sb₂Te₅, the best-measured film, while one laboratory's films and two Te-rich glasses mostly read high. It followed the changes among bulk Ge–Ga–Se glasses, but among like tellurides it did worse than assuming none. Other temperatures are unchecked, and many such glasses soften or crystallise below 600 K.", "at_300_k_w_per_m_k": 0.163, "along_x_y_and_z_at_300_k_w_per_m_k": [0.161, 0.159, 0.17], "by_temperature_w_per_m_k": {"100 K": 0.151, "150 K": 0.158, "200 K": 0.161, "250 K": 0.163, "300 K": 0.163, "400 K": 0.164, "500 K": 0.165, "600 K": 0.165}}, "notes_on_the_results": {"remarks": ["3 of the 6 melts showed Bragg peaks at first, and ended amorphous only when cooled again, faster.", "1 of the 6 melts ended with crystallites or stacked layers, and is left out."]}, "run_times": ["r²SCAN+rVV10 relaxation, perturbation theory and Allen–Feldman sums in our DFT code (100 atoms): 1,001 s on 16 vCPUs (AMD EPYC)."]}